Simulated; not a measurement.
{"property": "hyperfine couplings of a paramagnetic defect, as ESR and ENDOR would see them", "host": "zinc-blende GaAs", "formula": "GaAs", "defect": "Mg on a site of Ga next to a vacancy of As", "symbol": "Mg_Ga–v_As", "charge": 1, "spin_S": "1/2", "method": "Every coupling is calculated by DFT, and not measured, in the plane-wave PAW program VASP 6.6.1 (a patched build), with the tensors as in Szász, Hornos, Marsman and Gali (Phys. Rev. B 88, 075202). Each is under its method's name: the screened hybrid HSE06; DD-PBE0, an unscreened hybrid with a share of 1/ε∞ = 0.086 of exact exchange (with ε∞ from r²SCAN in our DFT code); the meta-GGA r²SCAN; or the GGA PBEsol. With less exact exchange a trapped carrier tends to spread further. The cell has 216 sites, on r²SCAN's lattice from our DFT code, with one mean-value k-point, a cutoff of 405 eV and the PAW files As_GW, Ga_GW and Mg_pv. The starting structure and the spin came from an earlier search over sites, shapes and spins, in r²SCAN and HSE06 in our DFT code. HSE06 relaxed it at that spin, aiming at forces under 0.05 eV/Å. Each method was then made self-consistent at that one structure and spin, from HSE06's orbitals. To show the one k-point's error, which is probably smaller in the hybrids, PBEsol was also run on a 2×2×2 Monkhorst–Pack mesh. It leaves out the frozen core's polarisation at As, Ga and Mg. No quadrupole coupling is given for Ga, as the field gradient there depends too much on the PAW file or on spin–orbit coupling. The calculation is scalar-relativistic, with no spin–orbit coupling, and so has no g shift and no orbital term. It has no vibrations either. Nuclear spins, moments and abundances are from EasySpin's table, after Stone (IAEA INDC(NDS)-0658 and 0650).", "lab_check": "For nuclei other than transition-metal guests' own, the method passed its check against 73 measured couplings of 45 centres: HSE06's median error in a coupling's size was 7%, with 65 within 30%. DD-PBE0's was 7%, r²SCAN's 10% and PBEsol's 19%. HSE06's median error in 16 measured quadrupole couplings' sizes was 8%, and 58 of 71 centres had the point group of their source's model. Signs weren't checked, and many of the measured values were read from abstracts or from others' tables. Another 8 measured centres have no finished calculation.", "known_error": "In tests in HSE06 on a few centres, the largest coupling of the atom with the most spin changed by up to 7% in a cell twice as large (5 centres, in SiC, AlN, Si₃N₄ and HfO₂), by up to 3% with a higher cutoff and finer grids (9 centres), and by under 1% when relaxed further (10). In the first two of those tests, weaker couplings changed by up to 11% and 6%. All of those were at the Γ point. For five more centres in smaller cells of InGaZnO₄, In₂O₃ and ZnO, three of them at a mean-value point, the higher cutoff and finer grids changed none by over 4%. In narrower gaps the spin reaches further, and the errors are larger: for Se⁺ in Si, in PBEsol, 512 sites on a mesh changed the nearest Si's coupling by about 20%, and a weaker one by over a factor of two. Each PAW file was tested on a few small radicals or free ions, against all-electron X2C in PySCF in the same functional, with the coupling's operator by our own code. Each isotope below has VASP's error in a for the worst test with s-like spin, and for the worst with pure p or d spin, whose a comes from polarisation alone, where there was such a test. Those errors are percentages of the all-electron HSE06 value, and a positive one lies on the side away from zero. With p or d spin, much of r²SCAN's and PBEsol's difference from HSE06 in a is this error in the core's treatment, so b and the atoms' spins compare the functionals more fairly. The field gradients weren't tested in that way. Quadrupole couplings of B, Zn, Ga, Ge and In may be somewhat off. Searching 61 defects again, with three times the random moves, found a lower state at 7 of their 183 stable charges (4%).", "definitions": "Couplings are for H = S·A·I, with the state's whole spin S, and include the sign of the isotope's magnetic moment. The isotropic part a is the contact term. The axial part b is half of the dipolar principal value of largest size, so an axial tensor has a + 2b along its axis and a − b across it. At g = 2, 28.0 MHz splits a line by 1 mT. Vzz is the electric field gradient's principal value of largest size, and η is |Vxx − Vyy|/|Vzz|. In the methods other than HSE06, b and Vzz are from the principal values whose axes lie nearest to HSE06's. An atom's spin is the net spin, in electrons, of all the space that is nearer to it than to any other atom, so a vacancy's is shared among its neighbours. The parts by angular momentum are those within its PAW sphere, which misses much of a diffuse orbital and can take in some of a neighbour's. Places are in Å from the defect's middle. They and the axes are in the Cartesian frame of the primitive cell below. A small v is a vacancy.", "notes": ["In the search this charge was never the lowest, at any Fermi level in the gap, so it would be seen only out of equilibrium, as after light or irradiation.", "Its relaxation ended with a force of 0.19 eV/Å."], "structure_in_HSE06": {"in_words": "One Mg lies on a 4-fold site of Ga, with 3 As at 2.55 to 2.56 Å. A 4-fold site of As is empty, 2.29 Å from the Mg.", "atoms_as_element_x_y_z_spin": ["Mg 0.66 -0.66 0.66 0.14", "As 2.17 0.75 2.16 0.01", "As -0.76 -2.17 2.16 0.01", "As 2.17 -2.16 -0.75 0.01", "Ga -2.22 2.23 0.92 0.18", "Ga 0.93 2.24 -2.24 0.18", "Ga -2.24 -0.92 -2.24 0.18"]}, "spin_on_all_atoms_by_element": {"HSE06": {"As": 0.21, "Ga": 0.65, "Mg": 0.14}, "DD-PBE0": {"As": 0.23, "Ga": 0.63, "Mg": 0.14}, "r²SCAN": {"As": 0.23, "Ga": 0.65, "Mg": 0.13}, "PBEsol": {"As": 0.25, "Ga": 0.63, "Mg": 0.13}, "PBEsol on the mesh": {"As": 0.26, "Ga": 0.61, "Mg": 0.14}}, "isotopes": {"²⁵Mg": {"I": "5/2", "γ/2π_MHz/T": -2.608, "Q_barn": 0.199, "natural_abundance_percent": 10.0, "tests_on_radicals": {"with s-like spin": {"all_electron_a_in_HSE06_MHz": -177, "VASP's_error_percent": {"HSE06": 0, "r²SCAN": -6, "PBEsol": 0}}, "VASP's_error_in_b_in_HSE06_percent": 1}}, "⁶⁹Ga": {"I": "3/2", "γ/2π_MHz/T": 10.248, "Q_barn": 0.171, "natural_abundance_percent": 60.108, "tests_on_radicals": {"with s-like spin": {"all_electron_a_in_HSE06_MHz": 1783, "VASP's_error_percent": {"HSE06": 1, "r²SCAN": -4, "PBEsol": 1}}, "with pure p spin": {"all_electron_a_in_HSE06_MHz": -310, "VASP's_error_percent": {"HSE06": 6, "r²SCAN": 39, "PBEsol": 2}}, "VASP's_error_in_b_in_HSE06_percent": 3}}, "⁷⁵As": {"I": "3/2", "γ/2π_MHz/T": 7.315, "Q_barn": 0.314, "natural_abundance_percent": 100.0, "tests_on_radicals": {"with s-like spin": {"all_electron_a_in_HSE06_MHz": 1127, "VASP's_error_percent": {"HSE06": 2, "r²SCAN": -3, "PBEsol": 3}}, "with pure p spin": {"all_electron_a_in_HSE06_MHz": -25.0, "VASP's_error_percent": {"HSE06": 43, "r²SCAN": 218, "PBEsol": -30}}, "VASP's_error_in_b_in_HSE06_percent": 1}}}, "about_the_shells": "No symmetry was imposed on the runs. The approximate point group has those of the crystal's operations that keep the nearby atoms within 0.07 Å (0.2 Å in a flexible network, if its bonds match), and the main spins and their couplings within 15%, in HSE06 or on a mesh if one was run. Spins and tensors are averaged over it, since the supercell and its k-point often have less symmetry than the defect. Where they split like nuclei by more than that, the group found is too low. A shell is the nuclei of one element that lie about as far from the defect's middle and whose principal values match within about 5% of the largest, by symmetry or by chance. Its values are their mean, and its place, neighbours and axis are those of one of them. Only the defect's own atoms, those with the most spin and the most strongly coupled are given, and none that lies nearly as close to the defect's image in the next cell. The values are for one frozen structure, whose spin can be gathered on fewer atoms than ESR finds. A real centre that hops or tunnels between like distortions shows their average, and one on another of the host's sites may differ.", "approximate_point_group": "C3v", "shells": [{"nucleus": "²⁵Mg", "count": 1, "role": "the defect's own", "place_Å": "0.66 -0.66 0.66", "from_the_nearest_atom_with_the_most_spin_Å": 4.09, "neighbours": "3 As at 2.55 to 2.56 Å", "spin_on_each_atom": {"HSE06": 0.143, "DD-PBE0": 0.135, "r²SCAN": 0.127, "PBEsol": 0.128, "PBEsol on the mesh": 0.137}, "spin_in_its_sphere_in_HSE06": {"s": 0.002, "p": 0.008}, "isotropic_a_MHz": {"PBEsol": -5.09, "PBEsol on the mesh": -7.2}, "axial_b_MHz": {"HSE06": -1.24, "DD-PBE0": -1.22, "r²SCAN": -1.22, "PBEsol": -1.14, "PBEsol on the mesh": -1.21}, "principal_values_in_HSE06_MHz": [-7.52, -3.8, -3.8], "axis_of_b_in_HSE06": "0.58 -0.58 0.58", "quadrupole_coupling_eQVzz/h_MHz": {"HSE06": 16.7, "DD-PBE0": 16.5, "r²SCAN": 16.6, "PBEsol": 15.8, "PBEsol on the mesh": 15.4}, "η_in_HSE06": 0.0}, {"nucleus": "⁶⁹Ga", "count": 3, "role": "the one with the most spin in HSE06", "place_Å": "-2.24 -0.92 -2.24", "neighbours": "3 As at 2.42 to 2.43 Å", "spin_on_each_atom": {"HSE06": 0.183, "DD-PBE0": 0.174, "r²SCAN": 0.179, "PBEsol": 0.168, "PBEsol on the mesh": 0.163}, "spin_in_its_sphere_in_HSE06": {"s": 0.006, "p": 0.072, "d": 0.002}, "isotropic_a_MHz": {"HSE06": 65.0, "DD-PBE0": 56.6, "r²SCAN": 66.6, "PBEsol": 51.0, "PBEsol on the mesh": 42.3}, "axial_b_MHz": {"HSE06": 29.6, "DD-PBE0": 29.7, "r²SCAN": 31.5, "PBEsol": 29.3, "PBEsol on the mesh": 28.1}, "principal_values_in_HSE06_MHz": [124, 35.6, 35.3], "axis_of_b_in_HSE06": "0.59 0.55 0.59"}, {"nucleus": "⁶⁹Ga", "count": 6, "place_Å": "-4.93 -3.62 -2.07", "from_the_nearest_atom_with_the_most_spin_Å": 3.82, "neighbours": "4 As at 2.46 to 2.48 Å", "spin_on_each_atom": {"HSE06": 0.008, "DD-PBE0": 0.008, "r²SCAN": 0.008, "PBEsol": 0.008, "PBEsol on the mesh": 0.007}, "spin_in_its_sphere_in_HSE06": {"s": 0.002, "p": 0.003, "d": 0.001}, "isotropic_a_MHz": {"PBEsol": 36.1, "PBEsol on the mesh": 25.7}, "axial_b_MHz": {"HSE06": 1.8, "DD-PBE0": 1.8, "r²SCAN": 2.03, "PBEsol": 1.7, "PBEsol on the mesh": 1.74}, "principal_values_in_HSE06_MHz": [38.3, 33.2, 32.6], "axis_of_b_in_HSE06": "0.48 0.39 0.78"}, {"nucleus": "⁷⁵As", "count": 6, "place_Å": "5.03 6.35 -0.63", "from_the_nearest_atom_with_the_most_spin_Å": 6.03, "neighbours": "4 Ga at 2.45 to 2.46 Å", "spin_on_each_atom": {"HSE06": 0.004, "DD-PBE0": 0.004, "r²SCAN": 0.004, "PBEsol": 0.004, "PBEsol on the mesh": 0.007}, "spin_in_its_sphere_in_HSE06": {"s": 0.001, "p": 0.001}, "isotropic_a_MHz": {"PBEsol": 17.2, "PBEsol on the mesh": 12.5}, "axial_b_MHz": {"HSE06": 1.23, "DD-PBE0": 1.34, "r²SCAN": 1.44, "PBEsol": 1.38, "PBEsol on the mesh": 2.07}, "principal_values_in_HSE06_MHz": [17.9, 14.6, 13.8], "axis_of_b_in_HSE06": "0.57 0.44 0.70", "quadrupole_coupling_eQVzz/h_MHz": {"HSE06": 10.9, "DD-PBE0": 10.5, "r²SCAN": 10.7, "PBEsol": 10.2, "PBEsol on the mesh": 10.4}, "η_in_HSE06": 0.39}, {"nucleus": "⁶⁹Ga", "count": 3, "place_Å": "-4.93 4.92 0.77", "from_the_nearest_atom_with_the_most_spin_Å": 3.82, "neighbours": "4 As at 2.47 to 2.49 Å", "spin_on_each_atom": {"HSE06": 0.006, "DD-PBE0": 0.006, "r²SCAN": 0.006, "PBEsol": 0.006, "PBEsol on the mesh": 0.006}, "spin_in_its_sphere_in_HSE06": {"s": 0.001, "p": 0.003, "d": 0.001}, "isotropic_a_MHz": {"PBEsol": 12.4, "PBEsol on the mesh": 17.0}, "axial_b_MHz": {"HSE06": 1.43, "DD-PBE0": 1.45, "r²SCAN": 1.64, "PBEsol": 1.39, "PBEsol on the mesh": 1.25}, "principal_values_in_HSE06_MHz": [17.4, 13.3, 12.9], "axis_of_b_in_HSE06": "-0.55 0.55 0.62"}, {"nucleus": "⁷⁵As", "count": 3, "caution": "Some of these results are doubtful; see the notes after them.", "place_Å": "-6.33 0.69 -6.33", "from_the_nearest_atom_with_the_most_spin_Å": 6.01, "neighbours": "4 Ga at 2.44 to 2.47 Å", "spin_on_each_atom": {"HSE06": 0.007, "DD-PBE0": 0.008, "r²SCAN": 0.008, "PBEsol": 0.009, "PBEsol on the mesh": 0.007}, "spin_in_its_sphere_in_HSE06": {"p": 0.004}, "isotropic_a_MHz": {"HSE06": 8.59, "DD-PBE0": 7.77, "r²SCAN": 9.3, "PBEsol": 8.18, "PBEsol on the mesh": 11.8}, "axial_b_MHz": {"HSE06": 2.79, "DD-PBE0": 3.14, "r²SCAN": 3.26, "PBEsol": 3.4, "PBEsol on the mesh": 2.4}, "principal_values_in_HSE06_MHz": [14.2, 5.87, 5.72], "axis_of_b_in_HSE06": "0.65 -0.40 0.65", "quadrupole_coupling_eQVzz/h_MHz": {"HSE06": 14.4, "DD-PBE0": 14.8, "r²SCAN": 14.4, "PBEsol": 15.3, "PBEsol on the mesh": 9.34}, "η_in_HSE06": 0.06, "notes_on_the_results": {"caution": ["Between the one k-point and the mesh, PBEsol differs by over a third in this shell's quadrupole coupling, so every method is rough there."]}}, {"nucleus": "⁶⁹Ga", "count": 6, "caution": "Some of these results are doubtful; see the notes after them.", "place_Å": "-7.73 -6.45 -2.08", "from_the_nearest_atom_with_the_most_spin_Å": 7.8, "neighbours": "4 As at 2.45 to 2.46 Å", "spin_on_each_atom": {"HSE06": 0.002, "DD-PBE0": 0.002, "r²SCAN": 0.002, "PBEsol": 0.002, "PBEsol on the mesh": 0.002}, "spin_in_its_sphere_in_HSE06": {"s": 0.001, "p": 0.001}, "isotropic_a_MHz": {"HSE06": 12.7, "DD-PBE0": 13.9, "r²SCAN": 13.1, "PBEsol": 15.2, "PBEsol on the mesh": 7.88}, "axial_b_MHz": {"HSE06": 0.41, "DD-PBE0": 0.44, "r²SCAN": 0.47, "PBEsol": 0.46, "PBEsol on the mesh": 0.36}, "principal_values_in_HSE06_MHz": [13.5, 12.5, 12.1], "axis_of_b_in_HSE06": "0.33 0.10 0.94", "notes_on_the_results": {"caution": ["Between the one k-point and the mesh, PBEsol differs by over a third in this shell's largest hyperfine coupling, so every method is rough there."]}}, {"nucleus": "⁷⁵As", "count": 3, "place_Å": "-3.52 0.71 -3.51", "from_the_nearest_atom_with_the_most_spin_Å": 2.43, "neighbours": "4 Ga at 2.43 to 2.49 Å", "spin_on_each_atom": {"HSE06": 0.015, "DD-PBE0": 0.016, "r²SCAN": 0.017, "PBEsol": 0.017, "PBEsol on the mesh": 0.015}, "spin_in_its_sphere_in_HSE06": {"p": 0.006, "d": 0.001}, "isotropic_a_MHz": {"HSE06": -0.29, "DD-PBE0": -1.97, "r²SCAN": 2.83, "PBEsol": -1.64, "PBEsol on the mesh": -1.1}, "axial_b_MHz": {"HSE06": 5.49, "DD-PBE0": 5.77, "r²SCAN": 6.42, "PBEsol": 5.69, "PBEsol on the mesh": 4.75}, "principal_values_in_HSE06_MHz": [10.7, -6.65, -4.92], "axis_of_b_in_HSE06": "0.67 -0.30 0.67", "quadrupole_coupling_eQVzz/h_MHz": {"HSE06": 38.0, "DD-PBE0": 36.0, "r²SCAN": 35.9, "PBEsol": 34.0, "PBEsol on the mesh": 30.2}, "η_in_HSE06": 0.16}], "agreement_between_methods": {"about": "Each is against HSE06. The overlap is 1 − Σ|s − s′|/Σ(|s| + |s′|) over all atoms, and is 1 where their spins are the same. The counts and the mean are over the shells above that have a principal value of 5 MHz or more in HSE06, and the mean is of the changes' sizes, in the principal value whose axis lies nearest to that of HSE06's largest.", "DD-PBE0": {"overlap_of_the_atoms'_spins": 0.97, "shells_with_the_same_sign_of_a": "8 of 8", "same_strongest_shell": true, "mean_change_in_the_largest_principal_value_percent": 6}, "r²SCAN": {"overlap_of_the_atoms'_spins": 0.97, "shells_with_the_same_sign_of_a": "7 of 8", "same_strongest_shell": true, "mean_change_in_the_largest_principal_value_percent": 11}, "PBEsol": {"overlap_of_the_atoms'_spins": 0.94, "shells_with_the_same_sign_of_a": "8 of 8", "same_strongest_shell": true, "mean_change_in_the_largest_principal_value_percent": 9}}, "host_crystal": {"space_group": "F-43m", "primitive_cell_Å": ["2.8340 -2.8341 0.0000", "-2.8340 0.0000 -2.8340", "2.8340 2.8341 0.0000"], "supercell_matrix": [[3, 6, 3], [3, 0, 3], [3, 0, -3]], "nearest_image_Å": 17}, "run_times": ["a rough start in PBEsol or PBEsol+U, an HSE06 relaxation, and the couplings in HSE06 and then in the three other methods, and in PBEsol on a mesh, in VASP (215 atoms): 48,148 s on 32 vCPUs (Intel Xeon)."]}